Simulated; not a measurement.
{"formula": "Na2LiLaBr6", "space_group": "R3", "property": "Bader charges", "method": {"name": "r²SCAN+rVV10, with Bader's analysis of the density", "program": "our DFT code", "known_error": "In our tests on over 100 crystals, our DFT code's and VASP's mean charges of an element differed by 0.01 e in the median, and by about 0.3 e at most, in perchlorates, where our DFT code's match a calculation with all the electrons."}, "notes": ["A Bader charge is not an oxidation state: in a salt it's usually smaller, and in an alloy it also counts how the atoms share the space.", "Our own script averages the atoms' charges, and gives any maximum of the density on a bond between two like atoms of a non-metal or metalloid to those atoms.", "The remaining notes are on the crystal's structure and ground state.", "The gap of a halide in r²SCAN+rVV10 is typically 25 to 35% too narrow, by our tests."], "values": {"mean_charges_e": {"Na": 0.87, "Li": 0.92, "La": 2.02, "Br": -0.78}, "mean_basin_volumes_Å3": {"Na": 9.6, "Li": 4.1, "La": 21.7, "Br": 41.9}}, "structure": {"cell": {"a": 7.257, "c": 19.683}, "sites": [["Na", "3a", 0, 0, 0], ["Na", "3a", 0, 0, 0.4993], ["Li", "3a", 0, 0, 0.1992], ["La", "3a", 0, 0, 0.6948], ["Br", "9b", 0.0271, 0.6874, 0.2663], ["Br", "9b", 0.0378, 0.3614, 0.7712]], "relaxed_in": "r²SCAN+rVV10", "starting_structure": "a calculated one from the Alexandria database"}, "ground_state": {"method": "r²SCAN+rVV10", "program": "our DFT code", "energy_above_hull_meV_per_atom": 59, "magnetic_order": "none"}, "run_times": {"this_property": ["Our DFT code, r²SCAN+rVV10 single point with Bader charges (10 atoms, 5×5×5 k-mesh): 46 s on 4 vCPUs (Intel Xeon)."]}}